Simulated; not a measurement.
{"formula": "Mg5NiAu4", "space_group": "P4/mmm", "property": "orbital make-up of the electronic states", "method": {"name": "r²SCAN, with Löwdin's projections of the states", "program": "our DFT code", "known_error": "In our tests on 61 crystals, our DFT code and VASP agreed within 0.05 eV on a centre and 1 point on a share nine times in ten, but another choice of orbitals often changes a share by 10 to 60% of itself, and typically moves a centre by 0.1 eV, or by 0.3 for an early metal's d and 0.7 for a metal's p."}, "notes": ["Our DFT code projects the states on free atoms' orbitals, made orthogonal by Löwdin's method, and our own script averages over energy, so counts and shares are approximate.", "A shell's centre is the mean energy of the middle 80% of its filled states, over all its element's atoms, and its marks are the means around their 10% and 90% points. Its count includes its share of the bonds, so a formally empty shell has one too.", "Energies are from the Fermi level, and states are counted down to −12 eV. A shell may have gaps between its marks, so its centre is a mean and needn't be a level. Weight in a distant band can pull a mark far out, and the centre too.", "Densities of states are of both spins, and are converged to about 5%, except beside narrow peaks and in dips. Those at the Fermi level are averaged over about 0.1 eV, so beside a steep edge they take in its tail.", "These states are calculated without spin–orbit coupling, which would split Au 5d."], "caution": "Some of these results are doubtful; see the notes after them.", "structure": {"cell": {"a": 3.232, "c": 16.031}, "sites": [["Mg", "1a", 0, 0, 0], ["Mg", "2g", 0, 0, 0.207], ["Mg", "2g", 0, 0, 0.4113], ["Ni", "1d", 0.5, 0.5, 0.5], ["Au", "2h", 0.5, 0.5, 0.1043], ["Au", "2h", 0.5, 0.5, 0.3119]], "relaxed_in": "r²SCAN", "starting_structure": "a calculated one from the Alexandria database"}, "values": {"filled_shells": {"Ni 3d": {"electrons_per_atom": 9.1, "centre_eV": -1.43, "lower_mark_eV": -2.3, "upper_mark_eV": -0.8}, "Au 5d": {"electrons_per_atom": 9.8, "centre_eV": -5.14, "lower_mark_eV": -6.2, "upper_mark_eV": -4.0}}, "states_at_the_fermi_level_per_eV_per_atom": 0.3, "mean_states_per_eV_per_atom_in_ranges_from_the_fermi_level": {"−1.5 to 0 eV": 0.63, "−0.3 to 0 eV": 0.34, "0 to 0.3 eV": 0.31, "0 to 1.5 eV": 0.28}, "shares_at_the_fermi_level_percent": {"Ni 3d": 21, "Au 5d": 6, "the rest": 73}, "states_at_the_fermi_level_per_eV_per_atom_of_its_element": {"Ni 3d": 0.65, "Au 5d": 0.046}}, "ground_state": {"method": "r²SCAN", "program": "our DFT code", "energy_above_hull_meV_per_atom": 35, "magnetic_order": "none"}, "notes_on_the_results": {"notes": ["Within 1.5 eV of the Fermi level the density of states, per eV and atom and averaged over about 0.1 eV, is highest (1.38) at −1.25 eV. It stays above half of that from −1.88 to −1.02 eV, which reaches beyond those 1.5 eV. Within 1.5 eV of the Fermi level it is lowest (0.25) at +1.45 eV.", "The rest of the states lies in shells that aren't named, such as most elements' outer s, or in no orbital, as between the atoms. At the Fermi level it is so large that the named shells are a poor description. Most metals' empty p shells aren't projected on, so their neighbours' counts and shares take in part of that weight."]}, "run_times": {"this_property": ["Our DFT code, r²SCAN single point with density of states (10 atoms, 363 k-points, 1,600-point k-mesh for the density of states): 25 s on 16 vCPUs (AMD EPYC)."]}}